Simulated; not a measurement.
{"formula": "NiTe", "space_group": "R3m", "property": "relaxed structure and formation energy", "method": {"name": "r²SCAN", "program": "dft", "known_error": "On compounds other than oxides and halides in our tests, it missed measured formation enthalpies by 0.06 eV per atom and volumes by 1.6% on average. Its competing phases and elements may have used any of our builds. Put on one zero, their energies agreed within 0.13 meV per atom in nine of ten, but about one magnetic run in fifty ended in another state."}, "notes": ["A learned potential took the relaxation's first steps, and DFT finished it. No distortion of lower symmetry was looked for, except any that an order of spins or orbitals brings, so the crystal may be unstable against one.", "The values with spin–orbit coupling rest on a further run, with no atom moved. All the others leave it out.", "The hull is built from a list of measured and predicted phases of these elements, in the same method. Most of those were relaxed by a learned potential and then loosely by DFT, which in a few left the potential's cell as it was.", "In our tests the cohesive energies of 22 transition metals missed by 0.4 eV per atom on average, and a compound carries its elements' errors in proportion.", "The states at the Fermi level are averaged over about 0.1 eV.", "The formation energy is relative to ferromagnetic fcc Ni and trigonal Te."], "structure": {"cell": {"a": 10.474, "c": 3.623}, "sites": [["Ni", "9b", 0.0823, 0.9177, 0], ["Te", "9b", 0.2196, 0.7804, 0.1511]], "relaxed_in": "r²SCAN", "before_relaxation": {"source": "a calculated one from the Open Quantum Materials Database", "space_group": "R3m", "cell": {"a": 10.482, "c": 3.629}, "sites": [["Ni", "9b", 0.0827, 0.9173, 0], ["Te", "9b", 0.2191, 0.7809, 0.1538]]}}, "values": {"formation_energy_eV_per_atom": -0.192, "energy_above_hull_meV_per_atom": 4, "cohesive_energy_eV_per_atom": 3.65, "band_gap_eV": 0.0, "states_at_fermi_level_per_eV_per_atom": 0.53, "unenhanced_sommerfeld_coefficient_mJ_per_K2_per_mol_of_atoms": 1.24, "density_g_per_cm3": 8.09, "volume_Å3_per_atom": 19.12, "magnetic_order": "none", "formation_energy_with_spin_orbit_eV_per_atom": -0.184, "band_gap_with_spin_orbit_eV": 0.0, "states_at_fermi_level_with_spin_orbit_per_eV_per_atom": 0.54, "dimensions_of_bonding": 3, "is_polar": true, "nearest_neighbours_Å": {"Ni–Te": 2.55}, "neighbours": {"Ni": "5 Te (3 at 2.55 and 2 at 2.63 Å) and 2 Ni at 2.59 Å", "Te": "5 Ni (3 at 2.55 and 2 at 2.63 Å)"}, "lowest_mixture_of_other_formulas": [{"formula": "Ni3Te4", "space_group": "Fd-3m", "share_of_atoms": 0.583, "formation_energy_eV_per_atom": -0.221, "structure_is_by_analogy": true}, {"formula": "Ni3Te2", "space_group": "R32", "share_of_atoms": 0.417, "formation_energy_eV_per_atom": -0.162, "structure_is_by_analogy": true}], "energy_above_that_mixture_meV_per_atom": 4}, "measured": ["Measured on NiTe (P63/mmc): cohesive energy 660 kJ/mol (heats of formation).", "Measured on NiTe (NiAs type, P63/mmc): density 8.5 g/cm³ (X-ray density, X-ray powder diffraction).", "Measured on NiTe (imgreite, P63/mmc): density 8.47 g/cm³ (calculated from X-ray cell).", "Measured on NiTe (P63/mmc): formation enthalpy -38 kJ/mol, or -0.197 eV/atom (298 K).", "Measured on NiTe (P63/mmc): formation enthalpy -38 kJ/mol (298 K).", "Measured on NiTe (NiAs type, P63/mmc): formation enthalpy -8.52 kcal/mol (298 K).", "Measured on NiTe (P63/mmc): volume 18.15 Å³/atom (diffraction)."], "notes_on_the_results": {"notes": ["Through its 5 Te, Ni shares edges with 4 Ni, and corners with 12 Ni (Ni–Te–Ni 111 to 130°).", "The Ni₃Te₂ in the mixture lies 14 meV per atom below a measured form, which is in space group P2_1/m (COD 1533591).", "Another structure of this formula, one from the Materials Project in space group R-3m, lies 5 meV per atom above the crystal, which counts as a tie, and its volume is about 13% larger.", "The relaxed crystal is itself among the listed phases, one built by analogy with a form of NiSe.", "No lower state came from starting with parallel or opposed spins."]}, "run_times": {"relaxation_and_ground_state": ["The learned potential PET-OMat, first guess at the structure, which DFT may not use (6 atoms): 13 s on 4 vCPUs (AMD EPYC).", "r²SCAN single point, 8 runs: from 11 s (6 atoms, 112 k-points, spin-polarised) to 38 s (6 atoms, 320 k-points, spin-polarised, light settings) on 4 vCPUs (Intel Xeon), summing to 3.1 min.", "r²SCAN single point, 3 runs (12 atoms, 160 k-points, spin-polarised, light settings): 13 to 28 s each on 16 vCPUs, summing to 57 s.", "r²SCAN relaxation (6 atoms, 360 k-points, 5 steps): 22 s on 4 vCPUs (Intel Xeon).", "r²SCAN single point with band energies (6 atoms, 432 k-points, bands at 226 k-points): 34 s on 4 vCPUs (Intel Xeon).", "r²SCAN single point with density of states (6 atoms, 189 k-points, 1,512-point k-mesh for the density of states): 30 s on 4 vCPUs (Intel Xeon).", "r²SCAN+SOC single point with density of states (6 atoms, 189 k-points, 1,512-point k-mesh for the density of states): 22 s on 16 vCPUs (AMD EPYC).", "Together these used 40 vCPU-minutes."]}}